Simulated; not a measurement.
{"formula": "SrSnTe3", "space_group": "Pnma", "property": "relaxed structure and formation energy", "method": {"name": "r²SCAN+rVV10", "program": "dft"}, "notes": ["A learned potential took the relaxation's first steps, and DFT finished it. No distortion of lower symmetry was looked for, except any that an order of spins or orbitals brings, so the crystal may be unstable against one.", "The values with spin–orbit coupling rest on a further run, with no atom moved. All the others leave it out.", "The hull is built from a list of measured and predicted phases of these elements, in the same method. Most of those were relaxed by a learned potential and then loosely by DFT, which in a few left the potential's cell as it was.", "The states at the Fermi level are averaged over about 0.1 eV.", "A label such as Te1 counts that element's sites, in the structure's order.", "The formation energy is relative to fcc Sr (ferromagnetic in r²SCAN+rVV10, unlike the real metal; the moments lower that metal by about 8 meV per Sr atom), grey Sn and trigonal Te.", "Our list of phases has no other structure of this formula, so none was compared."], "structure": {"cell": {"a": 8.965, "b": 4.43, "c": 16.251}, "sites": [["Sr", "4c", 0.0951, 0.25, 0.1797], ["Sn", "4c", 0.3278, 0.25, 0.9335], ["Te", "4c", 0.1791, 0.25, 0.7772], ["Te", "4c", 0.3697, 0.25, 0.5015], ["Te", "4c", 0.4747, 0.25, 0.1142]], "relaxed_in": "r²SCAN+rVV10", "before_relaxation": {"source": "a guess, made by putting other elements into another crystal's structure, and relaxing or resizing it with learned potentials", "space_group": "Pnma", "cell": {"a": 8.884, "b": 4.467, "c": 16.495}, "sites": [["Sr", "4c", 0.0931, 0.25, 0.1821], ["Sn", "4c", 0.3292, 0.25, 0.9347], ["Te", "4c", 0.1817, 0.25, 0.779], ["Te", "4c", 0.3695, 0.25, 0.5019], ["Te", "4c", 0.4682, 0.25, 0.1119]]}}, "values": {"formation_energy_eV_per_atom": -0.896, "energy_above_hull_meV_per_atom": 38, "cohesive_energy_eV_per_atom": 3.48, "band_gap_eV": 0.0, "states_at_fermi_level_per_eV_per_atom": 0.28, "unenhanced_sommerfeld_coefficient_mJ_per_K2_per_mol_of_atoms": 0.66, "density_g_per_cm3": 6.06, "volume_Å3_per_atom": 32.27, "magnetic_order": "none", "formation_energy_with_spin_orbit_eV_per_atom": -0.893, "band_gap_with_spin_orbit_eV": 0.0, "states_at_fermi_level_with_spin_orbit_per_eV_per_atom": 0.29, "dimensions_of_bonding": 3, "is_polar": false, "nearest_neighbours_Å": {"Sn–Te": 2.87, "Sr–Te": 3.38}, "neighbours": {"Sr": "9 Te at 3.38 to 3.66 Å", "Sn": "6 Te at 2.87 to 3.22 Å [SnTe₆ octahedron, uneven bonds, angles 84 to 98°]", "Te1": "1 Sn at 2.87 Å and 4 Sr (2 at 3.38 and 2 at 3.39 Å)", "Te2": "2 Sn at 3.04 Å, 2 Te at 3.22 Å and 3 Sr (1 at 3.57 and 2 at 3.66 Å)", "Te3": "3 Sn (2 at 2.94 and 1 at 3.22 Å) and 2 Sr at 3.52 and 3.57 Å"}, "lowest_mixture_of_other_formulas": [{"formula": "Sn3Te4", "space_group": "R-3m", "share_of_atoms": 0.467, "formation_energy_eV_per_atom": -0.252, "structure_is_from": "Alexandria"}, {"formula": "SrTe", "space_group": "Fm-3m", "share_of_atoms": 0.4, "formation_energy_eV_per_atom": -2.04, "structure_is_from": "the Materials Project"}, {"formula": "Te", "share_of_atoms": 0.133}], "energy_above_that_mixture_meV_per_atom": 38}, "notes_on_the_results": {"notes": ["Through its 9 Te, Sr shares faces with 4 Sr and 1 Sn, edges with 2 Sr and 4 Sn, and corners with 4 Sr and 5 Sn. Through its 6 Te, Sn shares a face with 1 Sr, edges with 4 Sr and 4 Sn, and corners with 5 Sr.", "The relaxed crystal is itself among the listed phases, one built by analogy with a form of SrSnS₃.", "No moments survive from a start with parallel spins.", "It has no gap, as the valence and conduction bands overlap, by at least 0.47 eV.", "With spin–orbit coupling it has no gap, as the valence and conduction bands overlap by at least 0.34 eV. Without it there is none, as they overlap by at least 0.47 eV. The two overlaps come from different k-points, so a change in them needn't all be the coupling's."], "on_the_method": {"known_error": "On compounds with a large volume per atom in our tests, it missed measured formation enthalpies by 0.06 eV per atom and volumes by 1.7% on average. Its competing phases and elements may have used any of our builds. Put on one zero, their energies agreed within 0.13 meV per atom in nine of ten, but about one magnetic run in fifty ended in another state."}}, "run_times": {"relaxation_and_ground_state": ["The learned potential PET-MAD, first guess at the structure, which DFT may not use (20 atoms): 15 s on 4 vCPUs (AMD EPYC).", "r²SCAN+rVV10 single point (20 atoms, 16 k-points, spin-polarised): 33 s on 4 vCPUs (AMD EPYC).", "r²SCAN+rVV10 single point, 3 runs (20 atoms): from 10 s (60 k-points, light settings) to 21 s (128 k-points) on 16 vCPUs (AMD EPYC), summing to 49 s.", "r²SCAN+rVV10 relaxation (20 atoms, 72 k-points, 8 steps): 46 s on 16 vCPUs (AMD EPYC).", "r²SCAN+rVV10 single point with band energies, 3 runs (20 atoms, 80 k-points): from 20 s (bands at 22 k-points) to 49 s (bands at 102 k-points) on 16 vCPUs (AMD EPYC), summing to 94 s.", "r²SCAN+rVV10 single point with density of states (20 atoms, 32 k-points, 256-point k-mesh for the density of states): 29 s on 16 vCPUs (AMD EPYC).", "r²SCAN+rVV10+SOC single point with density of states (20 atoms, 32 k-points, 256-point k-mesh for the density of states): 79 s on 16 vCPUs (AMD EPYC).", "r²SCAN+rVV10+SOC single point with band energies (20 atoms, 32 k-points, bands at 14 k-points): 42 s on 16 vCPUs (AMD EPYC).", "Together these used 94 vCPU-minutes."]}}